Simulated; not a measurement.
{"formula": "La3Al2VO9", "space_group": "C2/m", "property": "relaxed structure and formation energy", "method": {"name": "r²SCAN+U (U = 1 eV on V)", "program": "dft", "known_error": "On oxides and halides with a U in our tests, it missed measured formation enthalpies by 0.03 eV per atom and volumes by 1% on average. Its competing phases and elements may have used any of our builds. Put on one zero, their energies agreed within 0.13 meV per atom in nine of ten, but about one magnetic run in fifty ended in another state."}, "notes": ["A learned potential took the relaxation's first steps, and DFT finished it. No distortion of lower symmetry was looked for, except any that an order of spins or orbitals brings, so the crystal may be unstable against one.", "The hull is built from a list of measured and predicted phases of these elements, in the same method. Most of those were relaxed by a learned potential and then loosely by DFT, which in a few left the potential's cell as it was.", "The energies of the metals with a U, and of O₂, F₂ and Cl₂, each have a shift that is fitted to measured formation enthalpies.", "A label such as La1 counts that element's sites, in the structure's order.", "The formation energy is relative to double hcp La, fcc Al, V's fitted energy and O₂'s fitted energy.", "Our list of phases has no other structure of this formula, so none was compared.", "Its gap is called direct or indirect in the zone of the magnetic cell, which is twice as large as the crystal's primitive cell and folds its bands.", "In our tests on oxides, the gap in r²SCAN with a U missed measured ones by 0.5 eV on average, and was about as often too wide as too narrow.", "r²SCAN+U can choose the wrong magnetic order, or give one to a crystal that really has none.", "With a U, an order of the d orbitals can distort a crystal far more than it really does."], "caution": "Some of these results are doubtful; see the notes after them.", "structure": {"cell": {"a": 9.41, "b": 5.389, "c": 6.648, "beta": 90.85}, "sites": [["La", "2a", 0, 0, 0], ["La", "4i", 0.3326, 0, 0.6675], ["Al", "4i", 0.3343, 0, 0.1617], ["V", "2c", 0, 0, 0.5], ["O", "2b", 0, 0.5, 0], ["O", "4e", 0.25, 0.25, 0], ["O", "4i", 0.1765, 0, 0.3308], ["O", "8j", 0.0805, 0.2552, 0.6753]], "relaxed_in": "r²SCAN+U (U = 1 eV on V)", "before_relaxation": {"source": "a calculated one from the Alexandria database", "space_group": "P-3m1", "cell": {"a": 5.439, "c": 6.735}, "sites": [["La", "1a", 0, 0, 0], ["La", "2d", "1/3", "2/3", 0.3296], ["Al", "2d", "1/3", "2/3", 0.8385], ["V", "1b", 0, 0, 0.5], ["O", "3e", 0.5, 0, 0], ["O", "6i", 0.1705, 0.8295, 0.6756]]}}, "values": {"formation_energy_eV_per_atom": -3.535, "energy_above_hull_meV_per_atom": 24, "band_gap_eV": 1.26, "gap_is_direct": true, "least_direct_gap_eV": 1.26, "density_g_per_cm3": 6.56, "volume_Å3_per_atom": 11.24, "magnetic_order": "antiferromagnetic", "kind_of_order_is_decided_in_this_method": true, "net_moment_μB_per_formula_unit": 0.0, "dimensions_of_bonding": 3, "is_polar": false, "nearest_neighbours_Å": {"Al–O": 1.88, "V–O": 1.95, "La–O": 2.66}, "neighbours": {"La1 and La2": "12 O at 2.66 to 2.77 Å [LaO₁₂ cuboctahedron]", "Al": "6 O (3 at 1.88, 2 at 1.89 and 1 at 1.91 Å) [AlO₆ octahedron]", "V": "6 O (4 at 1.95 and 2 at 2.02 Å) [VO₆ octahedron]", "O1 and O2": "2 Al at 1.89 to 1.91 Å (180° apart) and 4 La at 2.69 to 2.71 Å", "O3 and O4": "1 Al at 1.88 Å, 1 V at 1.95 to 2.02 Å (Al–O–V 177°) and 4 La at 2.66 to 2.77 Å"}, "shortest_distances_of_other_pairs_Å": {"La–Al": 3.29, "La–V": 3.31, "Al–Al": 3.78, "La–La": 3.81, "Al–V": 3.83}, "lowest_mixture_of_other_formulas": [{"formula": "LaAlO3", "space_group": "R-3c", "share_of_atoms": 0.667, "formation_energy_eV_per_atom": -3.706, "structure_is_from": "the Materials Project"}, {"formula": "LaVO3", "space_group": "Pnma", "share_of_atoms": 0.333, "formation_energy_eV_per_atom": -3.264}], "energy_above_that_mixture_meV_per_atom": 24}, "notes_on_the_results": {"notes": ["The crystal's relaxation began in space group P-3m1 with 15 atoms in the primitive cell, and didn't keep that symmetry.", "Through its 12 O, La1 shares faces with 6 La, 6 Al and 2 V, and corners with 12 La. Through its 12 O, La2 shares faces with 6 La, 5 Al and 3 V, and corners with 12 La. Through its 6 O, Al shares faces with 8 La, and corners with 3 Al (Al–O–Al 180°) and 3 V. Through its 6 O, V shares faces with 8 La, and corners with 6 Al.", "Occupations of the d shells' natural orbitals, out of 1 for each spin, with U = 1 eV on V: V, majority 0.97 × 2, 0.28, 0.22, 0.15 and minority 0.23, 0.21, 0.12, 0.09 × 2.", "The electrons with a U may settle in several states, and this is the lowest that a search found in this cell. The orbitals with a U have less symmetry than the starting structure, and the atoms were free to follow."]}, "run_times": {"relaxation_and_ground_state": ["The learned potential PET-OMat, first guess at the structure, which DFT may not use (15 atoms): 11 s on 4 vCPUs (AMD EPYC).", "r²SCAN+U single point, 9 runs: from 7 s (15 atoms, 72 k-points, light settings) to 22 s (15 atoms, 64 k-points, spin-polarised) on 4 vCPUs (AMD EPYC), summing to 2.1 min.", "r²SCAN+U single point, 6 runs (spin-polarised): from 10 s (30 atoms, 36 k-points, light settings) to 39 s (30 atoms, 144 k-points) on 16 vCPUs (AMD EPYC), summing to 2.0 min.", "r²SCAN+U search for the lowest filling of the orbitals, 3 runs (spin-polarised, light settings): from 26 s (30 atoms, 12 k-points) to 39 s (15 atoms, 18 k-points) on 4 vCPUs (AMD EPYC), summing to 1.7 min.", "r²SCAN+U relaxation, 3 runs (spin-polarised): from 15 s (15 atoms, 135 k-points, 7 steps) to 1.9 min (30 atoms, 144 k-points, 10 steps) on 16 vCPUs (AMD EPYC), summing to 2.6 min.", "r²SCAN+U single point with band energies, 3 runs (30 atoms, 144 k-points, spin-polarised): from 16 s (bands at 22 k-points) to 51 s (bands at 78 k-points) on 16 vCPUs (AMD EPYC), summing to 89 s.", "Together these used 1.9 vCPU-hours."]}}